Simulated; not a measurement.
{"formula": "Mn3Sn", "space_group": "P6_3/mmc", "property": "sound speeds, the Debye temperature, and rough estimates of the thermal conductivity", "method": {"name": "Christoffel's equation for sound, starting from the crystal as relaxed in optB86b-vdW", "program": "VASP 6.6.1", "run_in": "optB86b-vdW", "by_quantity": ["Debye temperature, longitudinal speed of sound, transverse speed of sound: optB86b-vdW, from the elastic constants"], "in_general": "The elastic constants, from strained cells in the ground state's own method, give the speeds and the Debye temperature. Cahill's model gives the conductivity of a glass, and Slack's formula a rough one for the crystal, with no scattering calculated and the anharmonicity guessed from Poisson's ratio. In our test on 51 measured crystals, with r²SCAN's elastic constants, Slack's was typically off by a factor of 2.6, either way. The ground state's own program gives the stresses. Our own scripts fit the elastic constants to them, and apply the published formulas.", "as_run": ["These figures are from a single magnetic domain's constants, so the speeds along each axis depend on which domain that is."], "caveats": ["Real crystals have a little extra Mn on the Sn sites. This is the ideal Mn₃Sn."]}, "values": {"longitudinal_sound_speed_of_a_polycrystal_in_km/s": 4.81, "shear_sound_speed_of_a_polycrystal_in_km/s": 2.53, "Debye_mean_of_the_sound_speeds_in_km/s": 2.79, "highest_sound_speed_in_any_direction_in_km/s": 5.53, "lowest_sound_speed_in_any_direction_in_km/s": 1.81, "acoustic_impedance_of_a_polycrystal_in_MRayl": 40.7, "Debye_temperature_from_the_elastic_constants_in_K": 345, "least_lattice_thermal_conductivity_at_300_K_by_Cahill's_model_in_W/(m_K)": 0.86, "lattice_thermal_conductivity_at_300_K_by_Slack's_formula_in_W/(m_K)": null}, "structure": {"cell": {"a": 5.444, "c": 4.337}, "sites": [["Mn", "6h", 0.8457, 0.6914, 0.25], ["Sn", "2c", "1/3", "2/3", 0.25]], "relaxed_in": "optB86b-vdW", "starting_structure": "a measured one from the Crystallography Open Database"}, "notes_on_the_results": {"notes": ["Sound, from the elastic constants by VASP's optB86b-vdW: in a polycrystal 4.81 km/s lengthwise and 2.53 in shear, from a bulk modulus of 123 GPa, a shear modulus of 54.4 GPa and a density of 8.46 g/cm³. Its acoustic impedance is 40.7 MRayl.", "The three waves' speeds in km/s are 5.53, 2.51 and 2.21 along a; 4.98, 2.98 and 1.92 along b; 5.34, 2.21 and 1.81 along c. Over all directions they range from 1.81 to 5.53.", "Debye temperature: 345 K, from a mean speed of 2.79 km/s, which is over the single crystal's directions and weights the slowest waves most.", "Cahill's model gives 0.86 W/(m K) at 300 K for the conductivity that its lattice would have as a glass, which is roughly the least that it could have.", "In optB86b-vdW it is a metal, whose electrons carry and scatter heat, so Slack's estimate is left out.", "Its magnetic order has less symmetry than the crystal. These figures are from a single magnetic domain's constants, so the speeds along each axis depend on which domain that is."]}, "run_times": {"this_calculation": ["The learned potential PET-OMat, finite-difference Hessian to precondition DFT's relaxation, 7 runs (16 atoms): 13 to 16 s each on 4 vCPUs (Intel Xeon), summing to 1.7 min.", "VASP, optB86b-vdW relaxation in a fixed cell for the elastic constants, 7 runs (16 atoms, 858 k-points, spin-polarised): from 46 min (2 steps) to 5.1 h (9 steps) on 32 vCPUs, summing to 24 h.", "Together these used 776 vCPU-hours."]}}